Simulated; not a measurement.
{"material": "amorphous SiO₂/largely crystalline HfO₂ with an oxide layer of 75% La and 25% Zr", "family": "dipole layers between amorphous silica and largely crystalline hafnia", "design": {"dopant": "La", "codopant": "Zr", "share": 25}, "added_cations_1e14_per_cm2": {"La": 5.44, "Zr": 1.81}, "method": "Learned potentials made this structure. NEP89 quenched the two films, and PET-MAD relaxed them, and then, with every mass set to 25 u, melted the middle of the stack at 5000 K, held it at 3200 K for 4.5 ps, cooled it to 1400 K in 9 ps and then to 100 K, and relaxed it. r²SCAN at 500 eV (PAW, Γ point, dipole correction) then relaxed it for up to 12 steps, towards 0.12 eV/Å. Atoms tagged 0 stayed where the potentials put them, and those tagged 2 moved as one body. The undoped stacks' and crystalline oxides' values were calculated beforehand in the DFT code, with the same PAW files. A threshold shift is the vacuum step of a blank, which is the same stack with a layer of HfO₂, less this stack's.", "check_against_measurements": "This method missed its check: for six elements, differences between mean shifts were 0.32 V off, where 0.25 was allowed and predicting no change gives 0.44. That supports a large change's direction, and not its size. The other quantities are unchecked. No measured shift was compared for Zr.", "limits": "There is no silicon channel, gate metal or fixed charge, and the layer was put at the interface by hand. The potentials have no explicit long-range electrostatics. PET-MAD's energies favour large dipoles more than r²SCAN's do, so it probably exaggerates differences between layers. The slab's free faces can set its gap. The melt's height is fixed by an assumed volume for each oxide, which the added thickness mostly repeats.", "note": "This is one small glass. Its step scatters from glass to glass by 0.6 to 1.2 V, depending on the layer, so only the mean of many is a prediction. A state's shares are as the DFT code divides it among the atoms, and another division would give other shares.", "zero_of_the_shifts": "The blank only adds HfO₂ to HfO₂, which should shift nothing, yet its vacuum step lies 0.26 ± 0.05 V from that of the stack with no layer, for an unknown cause. So the zero of these shifts is unsure by about that much, and those from the blank were mostly more negative than the measured ones.", "threshold_shift_of_all_cells_V": {"mean": -0.582, "standard_error": 0.071, "cells": 128, "mean_from_the_stack_with_no_layer": -0.317}, "r2SCAN": {"vacuum_step_hafnia_less_silica_eV": -0.951, "slab_gap_eV": 4.071, "highest_filled_state_shares": {"Si": 0.05, "O": 0.94, "Hf": 0.0, "La": 0.01, "Zr": 0.0}, "lowest_empty_state_shares": {"Si": 0.0, "O": 0.38, "Hf": 0.59, "La": 0.03, "Zr": 0.0}, "threshold_shift_V": -0.593, "largest_force_left_eV_per_angstrom": 0.088, "dopants": {"La": {"effective_coordination_number": 5.37, "oxygen_bond_angstrom": 2.42, "share_of_its_oxygens_on_Si": 0.52, "share_of_its_oxygens_on_Hf": 0.48}, "Zr": {"effective_coordination_number": 5.1, "oxygen_bond_angstrom": 2.066, "share_of_its_oxygens_on_Si": 0.36, "share_of_its_oxygens_on_Hf": 0.55}}, "Si_O_Si_bridges": 38, "oxygens_on_one_Si": 20, "O_O_bonds": 0}, "structure_from_the_learned_potentials": {"cell_angstrom": [10.5, 10.5, 29.0], "elements": "Si O Si Si Si O O O O Si O O Si O O O O O Si O O Si O O Si Si O Si O Si O O O O Si O O Si O Si O O O Si Si O Si Si Si O Si O O O Si O O O O O O O O Si O O O O O Si O O Hf O Hf O O O O O O Hf O O O Hf Hf O Hf O O Hf Hf Hf O O Hf O Hf O O Hf Hf Hf O Hf O O O Hf O O Hf Hf Hf O O O O O O Hf O O Hf O O O O O O O O O O Hf O O Hf Hf O O O O O La O O O La Zr O O O O La O Zr La O O La O La O", "tags": "000010011100010000011100110110011101101110000110110000111001101111001000221212122212212122222111211121122122221122122121122111222221111112111111111111111111111111111", "positions_angstrom": [[8.664, 9.329, 6.008], [10.185, 8.838, 5.947], [7.684, 6.596, 5.861], [7.259, 2.282, 8.287], [5.169, 8.457, 11.659], [2.057, 10.131, 5.929], [5.978, 1.662, 7.493], [4.297, 5.304, 12.957], [3.691, 7.728, 11.912], [2.822, 2.409, 8.822], [9.453, 3.037, 5.014], [3.985, 9.291, 7.404], [4.941, 5.082, 6.034], [10.155, 1.285, 10.233], [10.035, 4.465, 7.264], [1.264, 8.725, 7.993], [8.048, 9.364, 7.528], [1.68, 3.224, 8.06], [7.469, 8.053, 8.328], [6.047, 5.236, 20.386], [3.285, 7.568, 9.153], [3.152, 6.315, 12.477], [6.226, 5.941, 5.518], [8.746, 0.332, 5.398], [5.318, 4.36, 8.959], [5.482, 4.47, 12.188], [8.416, 2.32, 7.172], [8.747, 1.737, 10.883], [4.266, 3.144, 8.981], [5.539, 1.998, 5.948], [4.389, 0.881, 5.677], [0.394, 4.92, 9.67], [0.857, 7.391, 10.286], [7.543, 1.514, 9.702], [3.386, 0.126, 6.719], [2.547, 2.029, 10.345], [0.169, 1.774, 13.099], [2.026, 5.938, 5.882], [6.309, 7.394, 11.752], [6.463, 5.447, 16.984], [6.842, 3.816, 8.701], [6.88, 1.986, 5.025], [7.811, 8.13, 5.26], [4.512, 8.522, 8.706], [0.859, 4.606, 8.177], [8.484, 0.689, 12.168], [9.778, 0.372, 13.174], [1.22, 8.806, 6.371], [0.714, 5.908, 10.932], [5.416, 4.939, 10.496], [9.922, 4.499, 5.635], [8.8, 5.603, 5.239], [1.813, 5.718, 7.483], [5.887, 7.891, 8.187], [9.18, 6.849, 16.646], [10.026, 5.769, 11.982], [2.188, 5.489, 11.482], [4.932, 5.23, 7.638], [3.539, 5.602, 5.416], [2.108, 9.697, 10.239], [0.376, 9.818, 12.57], [0.9, 5.006, 5.118], [4.981, 9.244, 10.125], [1.847, 8.328, 9.435], [8.067, 7.927, 9.771], [9.384, 10.355, 14.634], [4.967, 3.49, 5.724], [1.839, 7.519, 5.629], [2.298, 6.847, 13.742], [8.409, 1.913, 5.601], [7.998, 6.759, 7.476], [3.024, 1.074, 7.962], [6.151, 5.279, 22.46], [7.263, 3.529, 22.169], [9.554, 6.856, 19.83], [9.984, 0.027, 21.972], [4.941, 9.301, 17.964], [7.593, 1.78, 23.983], [4.759, 1.367, 17.869], [4.784, 1.777, 23.935], [9.983, 3.522, 21.968], [3.487, 0.026, 23.558], [5.794, 6.8, 17.714], [2.015, 0.026, 22.166], [7.264, 0.031, 22.17], [3.731, 7.722, 16.986], [0.899, 1.776, 22.449], [0.952, 3.654, 18.275], [0.901, 8.776, 22.451], [2.342, 8.778, 23.981], [2.342, 1.779, 23.975], [8.739, 3.527, 23.556], [0.901, 5.275, 22.45], [7.082, 3.515, 19.801], [7.867, 10.213, 19.151], [6.992, 10.475, 16.563], [6.152, 8.781, 22.458], [3.786, 3.887, 18.76], [2.328, 5.1, 18.69], [6.016, 1.846, 20.325], [4.735, 0.029, 21.975], [5.302, 6.964, 19.846], [1.406, 6.072, 15.331], [8.738, 0.029, 23.558], [7.595, 5.278, 23.986], [4.85, 0.208, 19.706], [10.036, 1.778, 23.928], [4.785, 5.278, 23.934], [2.013, 7.026, 22.168], [6.148, 1.78, 22.459], [6.548, 4.085, 17.947], [8.704, 3.24, 11.405], [3.487, 7.026, 23.56], [3.485, 3.526, 23.558], [7.076, 8.853, 18.035], [9.982, 7.026, 21.968], [4.785, 8.776, 23.931], [3.472, 6.92, 19.076], [2.342, 5.276, 23.98], [8.661, 2.303, 19.49], [2.95, 0.437, 15.662], [8.741, 7.027, 23.559], [7.595, 8.783, 23.985], [8.699, 4.885, 19.925], [10.234, 3.524, 19.843], [2.844, 0.836, 12.651], [4.734, 7.027, 21.975], [10.037, 5.275, 23.925], [4.734, 3.527, 21.976], [2.014, 3.528, 22.163], [10.037, 8.772, 23.927], [7.721, 7.4, 19.336], [10.398, 8.758, 20.056], [5.759, 8.856, 20.314], [5.126, 2.026, 15.339], [4.705, 3.246, 16.947], [0.845, 5.371, 20.268], [7.263, 7.03, 22.175], [4.966, 0.203, 16.169], [8.829, 0.756, 16.272], [0.609, 1.702, 20.29], [2.74, 5.812, 16.844], [10.162, 6.515, 17.915], [10.012, 6.569, 15.294], [5.356, 4.939, 15.955], [2.653, 9.311, 14.025], [7.941, 5.782, 16.492], [6.944, 4.792, 12.71], [2.859, 3.079, 16.352], [4.757, 1.026, 11.224], [1.263, 0.682, 11.261], [8.546, 8.324, 16.792], [4.957, 2.954, 12.34], [4.583, 8.733, 15.478], [5.084, 9.752, 12.618], [2.927, 2.684, 14.137], [10.234, 0.548, 17.762], [9.701, 0.148, 19.746], [7.908, 5.966, 10.862], [1.158, 4.343, 14.422], [2.985, 0.262, 19.559], [2.002, 1.45, 17.897], [2.045, 8.105, 16.082], [9.355, 3.826, 13.651], [8.82, 2.497, 15.524]]}, "structure_after_r2SCAN": {"cell_angstrom": [10.5, 10.5, 29.0], "elements": "Si O Si Si Si O O O O Si O O Si O O O O O Si O O Si O O Si Si O Si O Si O O O O Si O O Si O Si O O O Si Si O Si Si Si O Si O O O Si O O O O O O O O Si O O O O O Si O O Hf O Hf O O O O O O Hf O O O Hf Hf O Hf O O Hf Hf Hf O O Hf O Hf O O Hf Hf Hf O Hf O O O Hf O O Hf Hf Hf O O O O O O Hf O O Hf O O O O O O O O O O Hf O O Hf Hf O O O O O La O O O La Zr O O O O La O Zr La O O La O La O", "tags": "000010011100010000011100110110011101101110000110110000111001101111001000221212122212212122222111211121122122221122122121122111222221111112111111111111111111111111111", "positions_angstrom": [[8.664, 9.329, 6.008], [10.185, 8.838, 5.947], [7.684, 6.596, 5.861], [7.259, 2.282, 8.287], [5.025, 8.488, 11.654], [2.057, 10.131, 5.929], [5.978, 1.662, 7.493], [4.192, 5.362, 12.953], [3.554, 7.73, 11.875], [2.815, 2.41, 8.81], [9.453, 3.037, 5.014], [3.985, 9.291, 7.404], [4.941, 5.082, 6.034], [10.054, 1.395, 10.236], [10.035, 4.465, 7.264], [1.264, 8.725, 7.993], [8.048, 9.364, 7.528], [1.68, 3.224, 8.06], [7.469, 8.053, 8.328], [5.17, 5.663, 20.423], [3.284, 7.561, 9.141], [3.014, 6.344, 12.513], [6.226, 5.941, 5.518], [8.746, 0.332, 5.398], [5.305, 4.362, 8.963], [5.365, 4.533, 12.174], [8.416, 2.32, 7.172], [8.635, 1.827, 10.878], [4.257, 3.135, 9.009], [5.539, 1.998, 5.948], [4.389, 0.881, 5.677], [0.372, 4.899, 9.668], [0.843, 7.369, 10.256], [7.481, 1.505, 9.696], [3.386, 0.126, 6.719], [2.459, 2.026, 10.31], [-0.002, 1.884, 13.242], [2.026, 5.938, 5.882], [6.192, 7.462, 11.76], [5.736, 5.871, 17.049], [6.823, 3.814, 8.696], [6.88, 1.986, 5.025], [7.811, 8.13, 5.26], [4.512, 8.522, 8.706], [0.859, 4.606, 8.177], [8.366, 0.829, 12.186], [9.625, 0.476, 13.22], [1.22, 8.806, 6.371], [0.633, 5.905, 10.922], [5.37, 4.991, 10.48], [9.922, 4.499, 5.635], [8.8, 5.603, 5.239], [1.813, 5.718, 7.483], [5.887, 7.891, 8.187], [8.537, 7.227, 16.673], [9.919, 5.864, 11.945], [2.071, 5.458, 11.543], [4.932, 5.23, 7.638], [3.539, 5.602, 5.416], [2.051, 9.678, 10.254], [0.21, 9.936, 12.563], [0.9, 5.006, 5.118], [4.916, 9.273, 10.121], [1.844, 8.306, 9.426], [8.062, 7.967, 9.773], [9.118, 10.406, 14.625], [4.967, 3.49, 5.724], [1.839, 7.519, 5.629], [2.124, 6.892, 13.744], [8.409, 1.913, 5.601], [7.998, 6.759, 7.476], [3.024, 1.074, 7.962], [5.235, 5.707, 22.502], [6.346, 3.957, 22.212], [8.761, 7.278, 19.878], [9.068, 0.455, 22.014], [4.202, 9.717, 17.992], [6.677, 2.208, 24.026], [4.027, 1.792, 17.904], [3.868, 2.205, 23.978], [9.067, 3.95, 22.01], [2.57, 0.454, 23.601], [5.06, 7.213, 17.79], [1.098, 0.454, 22.209], [6.348, 0.459, 22.212], [3.066, 8.046, 16.968], [-0.017, 2.204, 22.491], [0.094, 4.078, 18.296], [-0.015, 9.204, 22.494], [1.426, 9.206, 24.024], [1.425, 2.207, 24.017], [7.822, 3.955, 23.599], [-0.016, 5.703, 22.492], [6.248, 3.944, 19.872], [7.046, 10.598, 19.122], [6.336, 10.763, 16.474], [5.235, 9.209, 22.5], [2.874, 4.268, 18.744], [1.46, 5.536, 18.698], [5.162, 2.281, 20.376], [3.819, 0.457, 22.018], [4.454, 7.403, 19.902], [0.815, 6.376, 15.195], [7.822, 0.457, 23.601], [6.679, 5.706, 24.028], [4.073, 0.619, 19.732], [9.12, 2.206, 23.97], [3.869, 5.706, 23.977], [1.097, 7.454, 22.21], [5.232, 2.208, 22.501], [5.762, 4.51, 18.001], [8.534, 3.343, 11.339], [2.571, 7.454, 23.602], [2.568, 3.954, 23.601], [6.33, 9.207, 17.99], [9.065, 7.454, 22.01], [3.868, 9.204, 23.974], [2.668, 7.335, 19.04], [1.426, 5.704, 24.023], [7.812, 2.712, 19.552], [2.433, 0.707, 15.475], [7.824, 7.455, 23.602], [6.678, 9.211, 24.028], [7.854, 5.315, 19.979], [9.377, 3.943, 19.874], [2.645, 0.929, 12.585], [3.817, 7.455, 22.017], [9.12, 5.703, 23.967], [3.817, 3.955, 22.019], [1.098, 3.956, 22.206], [9.12, 9.2, 23.97], [6.961, 7.844, 19.363], [9.595, 9.185, 20.159], [4.912, 9.274, 20.382], [4.491, 2.461, 15.417], [3.926, 3.673, 16.957], [-0.006, 5.784, 20.316], [6.347, 7.458, 22.218], [4.316, 0.62, 16.24], [8.288, 0.733, 16.204], [-0.24, 2.129, 20.322], [1.929, 6.134, 16.84], [9.455, 6.941, 18.0], [9.404, 6.868, 15.362], [4.593, 5.422, 16.022], [2.478, 9.411, 13.878], [7.229, 6.221, 16.595], [6.807, 4.87, 12.76], [2.118, 3.354, 16.319], [4.629, 1.081, 11.246], [1.142, 0.672, 11.173], [7.925, 8.736, 16.795], [4.904, 3.006, 12.264], [4.109, 9.017, 15.579], [4.883, 9.772, 12.622], [2.289, 2.763, 14.121], [9.527, 0.82, 17.833], [8.863, 0.561, 19.783], [7.82, 6.051, 10.903], [0.558, 4.601, 14.416], [2.21, 0.67, 19.57], [1.219, 1.922, 17.989], [1.504, 8.397, 15.858], [8.924, 3.846, 13.687], [8.35, 2.476, 15.471]]}, "run_times": ["melt and quench of 2 cells with the learned potential PET-MAD, 64 runs (165 atoms): 2,070 to 5,464 s each on 4 vCPUs (AMD EPYC, Intel Xeon).", "r²SCAN relaxation, 128 runs (165 atoms): 116 to 907 s each on 16 vCPUs (AMD EPYC, Intel Xeon).", "HSE06 single point, 4 runs (165 atoms): 551 to 879 s each on 16 vCPUs (AMD EPYC, Intel Xeon)."]}